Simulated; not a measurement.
{"formula": "SrRuTaO6", "space_group": "P312", "property": "surface energy and band edges", "of": {"face": "(0 0 0 1)", "termination": "half a plane of Sr, with 3 O at 1.59 Å beneath it as cut"}, "method": {"name": "r²SCAN on a slab, with HSE06 for the band edges that are marked so", "program": "dft", "known_error": "Magnets with a gap are untested, and on ten faces of other crystals ionisation energies were on average 0.8 eV too low in r²SCAN and 0.4 eV off in HSE06, and up to 1.7 and 1.1 too low."}, "notes": ["The slab was started in the crystal's magnetic order, and no other was tried at the face.", "The band edges are the crystal's own, and leave out the face's states in the gap.", "The moments are sizes, for each element's outermost atoms, however deep those lie. Each is within a sphere whose radius is about 0.4 of its atom's shortest bond, so a change in that bond at the face changes the value by that alone.", "The cut leaves half of one plane on each side, and a face that ends in a whole plane can have very different values.", "The cut breaks 12.6 Sr–O (2.54 Å) bonds per nm², for the two new faces together.", "The slab's atoms weren't shaken in DFT, so any distortion that orders the orbitals at the face may have been missed. In our tests with a U on six faces whose ions have a choice of orbitals, shaking lowered two surface energies, by 12 and 23%.", "The slab is bare and stoichiometric. A learned potential (PET-OMat) chose its cut and starting positions, from which r²SCAN relaxed it, with its middle held. A reconstruction may have been missed.", "The values leave out spin–orbit coupling.", "The remaining notes are on the crystal's structure and ground state.", "The magnetic orders were compared without spin–orbit coupling, which is strong on Ru, and can change which is lowest.", "r²SCAN can choose the wrong magnetic order, or give one to a crystal that really has none."], "caution": "The crystal's structure or ground state is in some doubt; see the notes after the results.", "structure": {"cell": {"a": 5.239, "c": 5.355}, "sites": [["Sr", "1a", 0, 0, 0], ["Ru", "1d", "1/3", "2/3", 0.5], ["Ta", "1f", "2/3", "1/3", 0.5], ["O", "6l", 0.0046, 0.3794, 0.297]], "relaxed_in": "r²SCAN", "starting_structure": "a calculated one from the Alexandria database", "slab": {"atoms": 54, "thickness_A": 16.1, "surface_cell": {"a": 5.24, "b": 9.07, "gamma": 90.0}}}, "values": {"surface_energy_J_per_m2": 0.87, "ionisation_energy_eV": 4.17, "electron_affinity_eV": 2.61, "ionisation_energy_hse06_eV": 5.16, "electron_affinity_hse06_eV": 2.29, "gap_at_face_eV": 1.33, "filled_surface_states_above_valence_top_eV": 0.23, "tensile_surface_stress_averaged_over_directions_N_per_m": -1.1, "outer_atoms_move_out_from_slab_middle_A": {"Sr": -0.49}, "moment_within_spheres_of_topmost_atoms_μB": {"Ru": 1.55}, "their_moment_within_spheres_in_the_crystal_μB": {"Ru": 1.61}}, "ground_state": {"method": "r²SCAN", "program": "dft", "energy_above_hull_meV_per_atom": 51, "magnetic_order": "antiferromagnetic"}, "notes_on_the_results": {"notes": ["The remaining notes are on the crystal's structure and ground state.", "A non-collinear magnetic order, of which none was calculated, is likely to be lower.", "Without a U, the gap in r²SCAN of a compound with moments on an open d shell can be several times too narrow."]}, "run_times": {"this_property": ["The learned potential PET-OMat, first guess at the structure, which DFT may not use (18 atoms): 8 s on 4 vCPUs (AMD EPYC).", "The learned potential PET-OMat, screening and relaxations of candidate slabs, 4 runs: from 3.1 min (at most 96 atoms, 1 face) to 4.9 min (at most 200 atoms, 3 faces) on 16 vCPUs (AMD EPYC), summing to 16 min.", "r²SCAN relaxation in a fixed cell, 6 runs (spin-polarised, cell with vacuum): from 96 s (54 atoms, 8 k-points, 5 steps) to 11 min (162 atoms, 6 k-points, 8 steps) on 16 vCPUs (Intel Xeon), summing to 29 min.", "r²SCAN single point, 13 runs (spin-polarised): from 19 s (18 atoms, 60 k-points) to 8.7 min (162 atoms, 8 k-points, cell with vacuum) on 16 vCPUs (Intel Xeon), summing to 25 min.", "r²SCAN single point (18 atoms, 48 k-points, spin-polarised): 39 s on 4 vCPUs (Intel Xeon).", "r²SCAN single point with band energies, 3 runs (spin-polarised, cell with vacuum): from 2.4 min (54 atoms, 12 k-points, bands at 18 k-points) to 21 min (162 atoms, 8 k-points, bands at 12 k-points) on 16 vCPUs (Intel Xeon), summing to 28 min.", "r²SCAN single point with band energies (18 atoms, 36 k-points, bands at 1 k-point, spin-polarised): 31 s on 4 vCPUs (Intel Xeon).", "HSE06 single point with band energies (18 atoms, 36 k-points, bands at 3 k-points, spin-polarised): 2.0 min on 16 vCPUs (Intel Xeon).", "HSE06 single point, 3 runs (spin-polarised, cell with vacuum): from 3.8 min (36 atoms, 6 k-points) to 20 min (108 atoms, 4 k-points) on 16 vCPUs (Intel Xeon), summing to 30 min.", "Together these used 35 vCPU-hours.", "These runs were for 3 cuts of its faces together."]}}